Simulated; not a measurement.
{"formula": "Pd2CuIn", "space_group": "Fm-3m", "property": "relaxed structure and formation energy", "method": {"name": "r²SCAN", "program": "dft", "known_error": "On alloys and other crystals with few anions or none in our tests, it missed measured formation enthalpies by 0.05 eV per atom and volumes by 1.5% on average. Its competing phases and elements may have used any of our builds. Put on one zero, their energies agreed within 0.13 meV per atom in nine of ten, but about one magnetic run in fifty ended in another state."}, "notes": ["A learned potential took the relaxation's first steps, and DFT finished it. No distortion of lower symmetry was looked for, except any that an order of spins or orbitals brings, so the crystal may be unstable against one.", "The hull is built from a list of measured and predicted phases of these elements, in the same method. Most of those were relaxed by a learned potential and then loosely by DFT, which in a few left the potential's cell as it was.", "In our tests the cohesive energies of 22 transition metals missed by 0.4 eV per atom on average, and a compound carries its elements' errors in proportion.", "The states at the Fermi level are averaged over about 0.1 eV.", "The formation energy is relative to fcc Pd (ferromagnetic in r²SCAN, unlike the real metal; the moments lower that metal by about 10 meV per Pd atom), fcc Cu and tetragonal In.", "The relaxed crystal is itself among the listed phases, one from the Materials Project."], "caution": "Some of these results are doubtful; see the notes after them.", "structure": {"cell": {"a": 6.251}, "sites": [["Pd", "8c", 0.25, 0.25, 0.25], ["Cu", "4a", 0, 0, 0], ["In", "4b", 0.5, 0.5, 0.5]], "relaxed_in": "r²SCAN", "before_relaxation": {"source": "a calculated one from the Alexandria database", "space_group": "Fm-3m", "cell": {"a": 6.329}, "sites": [["Pd", "8c", 0.25, 0.25, 0.25], ["Cu", "4a", 0, 0, 0], ["In", "4b", 0.5, 0.5, 0.5]]}}, "values": {"formation_energy_eV_per_atom": -0.42, "energy_above_hull_meV_per_atom": 22, "cohesive_energy_eV_per_atom": 4.04, "band_gap_eV": 0.0, "states_at_fermi_level_per_eV_per_atom": 0.37, "unenhanced_sommerfeld_coefficient_mJ_per_K2_per_mol_of_atoms": 0.88, "density_g_per_cm3": 10.64, "volume_Å3_per_atom": 15.27, "magnetic_order": "none", "dimensions_of_bonding": 3, "is_polar": false, "nearest_neighbours_Å": {"Pd–Cu": 2.71, "Pd–In": 2.71}, "neighbours": {"Pd": "4 In at 2.71 Å, 4 Cu at 2.71 Å and 6 Pd at 3.13 Å", "Cu": "8 Pd at 2.71 Å and 6 In at 3.13 Å", "In": "8 Pd at 2.71 Å and 6 Cu at 3.13 Å"}, "lowest_mixture_of_other_formulas": [{"formula": "Pd2In", "space_group": "Pnma", "share_of_atoms": 0.75, "formation_energy_eV_per_atom": -0.566, "structure_is_from": "the Materials Project"}, {"formula": "Cu", "share_of_atoms": 0.25}], "energy_above_that_mixture_meV_per_atom": 5}, "notes_on_the_results": {"notes": ["In a separate calculation of its elastic constants at 0 K, a strain lowered the structure's energy, so it came out mechanically unstable. These values are for it undistorted.", "The crystal lies 22 meV per atom above another structure of this formula, one from OQMD in space group I4/mmm. That structure has a formation energy of −0.442 eV per atom and 15.2 Å³ per atom, and is listed with 4 atoms in its primitive cell. On its own mesh of k-points, that structure's gap is zero in r²SCAN.", "No lower state came from starting with parallel spins."]}, "run_times": {"relaxation_and_ground_state": ["The learned potential PET-MAD, first guess at the structure, which DFT may not use (4 atoms): 15 s on 4 vCPUs (AMD EPYC).", "r²SCAN single point, 4 runs (4 atoms): from 6 s (8×8×8 k-mesh, light settings) to 9 s (5×5×5 k-mesh, spin-polarised) on 4 vCPUs (Intel Xeon), summing to 31 s.", "r²SCAN relaxation, 2 runs (4 atoms): 8 s (9×9×9 k-mesh, 3 steps) and 20 s (15×15×15 k-mesh, 4 steps) on 4 vCPUs (Intel Xeon).", "r²SCAN single point with band energies (4 atoms, 9×9×9 k-mesh, bands at 132 k-points): 11 s on 4 vCPUs (Intel Xeon).", "Together these used 5.7 vCPU-minutes."]}}